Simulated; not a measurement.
{"material": "AuCu on 6H-SiC(0001)", "family": "contacts to silicon carbide", "design": {"semiconductor": "6H-SiC", "face": "(0001)", "contact": "AuCu"}, "name": "AuCu on 6H-SiC(0001)", "semiconductor": "6H-SiC", "semiconductor_face": "(0001)", "contact": "AuCu", "contact_structure": "relaxed from COD 9004223", "contact_space_group": "P4/mmm", "spin": "none, so any magnetic order is left out", "terminating_element": null, "segregated_element": null, "method": "Periodic cells of alternating semiconductor and contact, each with two interfaces and its own orientation of the contact, which takes the strain. The learned potential PET-MAD chose each cell's endings and arrangement. Our DFT code then relaxed all but the semiconductor's middle in r²SCAN (PAW, 480 eV). A barrier joins r²SCAN's Fermi level to the bulk's HSE06 band edges through the electrostatic potential in that middle, with spin–orbit coupling in the valence edge. It is the named face's, and the interface energy is the mean of that face's and the opposite one's. The interface energy is against the bulk semiconductor and the strained contact, whose strain energy is the learned potential's, at the chemical potentials given, which are in the middle of any range that is left free, and against the pure element for any added atoms. That with no reservoir has each cell at the potentials that favour it least, of those that the two crystals allow. A relaxation has settled once its forces are under 0.12 eV/Å and the next step promises under 0.03 eV, or once they are under 0.35 eV/Å and two steps have gained under 0.03 eV.", "check_against_measurements": {"summary": "This method failed its comparison with measurements on such contacts. Against 8 published barriers of cleanly laid or reacted contacts on bare 6H-SiC, it was 0.39 eV off (root mean square), and 0.18 eV too high on average. Seven more, on oxygen-covered 3C-SiC, were 0.71 eV too low. Over all 15, the difference between two contacts was 0.51 eV off, which is worse than the 0.41 eV of predicting none, and had the right sign in only 12 of 23 pairs that differ by 0.2 eV or more. Most compounds, and interface energies, are unchecked. The calculated gaps are 0.11 to 0.14 eV under the measured ones in Hara's thesis (Kyoto University). So these values are this method's, and aren't known to be a real contact's.", "properties": {}}, "notes": ["on this polar face the barrier is rough, as the potential's slope in the semiconductor's middle is followed in a straight line to the face", "every interface is clean and at 0 K; the search lets the outer 3 to 4 Å of each crystal mix, which for a reactive metal can take up most or all of the contact, as that may be only 11 Å thick", "the search is short and can miss the lowest arrangement, and the barriers have no image lowering or band bending", "the k-mesh is shifted to leave out the zone's centre, so states at a band's very edge aren't sampled; a negative barrier means that the Fermi level lies in the band, and its size is rough", "VASP supplied the band edges' small steps from the k-mesh to the true extrema, and the spin–orbit shift", "the search could add or remove outer atoms, so the element that meets the contact needn't be the one that usually ends this face"], "electron_barrier_eV": 1.31, "hole_barrier_eV": 1.59, "hse06_band_gap_eV": 2.91, "interface_energy_J_per_m2": 1.66, "interface_energy_with_no_reservoir_J_per_m2": 2.05, "values_are": "means over the cells", "cells_without_a_result": 0, "barrier_standard_error_eV": 0.16, "barrier_standard_error_is": "from the 0.27 eV by which such a contact's cells usually scatter", "chemical_potentials_against_the_elements_eV": {"Si": -0.36, "C": -0.36, "Au": -0.06, "Cu": -0.06}, "cells": [{"contact_face": "(110)", "contact_strains_percent": [1.1, -0.3], "area_angstrom2": 57.4, "formula": "C63Au28Cu25Si71", "electron_barrier_eV": 1.28, "hole_barrier_eV": 1.63, "interface_energy_J_per_m2": 1.68, "rough_electron_barrier_at_the_opposite_face_eV": 0.75, "k_mesh": [4, 4, 1], "largest_force_eV_per_angstrom": 0.103, "relaxation_settled": true, "thickest_mixed_layer_angstrom": 0.2, "contact_atoms": 53, "contact_atoms_over_3.6_angstrom_from_the_semiconductors": 33, "structure_from_the_learned_potential": {"lattice_angstrom": [[-1.538, 7.993, 0.0], [-6.153, -5.329, 0.0], [-2.578, 2.368, 38.871]], "species": ["Cu", "Cu", "Cu", "Au", "Cu", "Au", "Au", "Au", "Cu", "Cu", "Au", "Au", "Cu", "Au", "Si", "Si", "Si", "Si", "Si", "Si", "Si", "C", "C", "C", "C", "C", "C", "C", "Si", "Si", "Si", "Si", "Si", "Si", "Si", "C", "C", "C", "C", "C", "C", "C", "Si", "Si", "Si", "Si", "Si", "Si", "Si", "C", "C", "C", "C", "C", "C", "C", "Si", "Si", "Si", "Si", "Si", "Si", "Si", "C", "C", "C", "C", "C", "C", "C", "Si", "Si", "Si", "Si", "Si", "Si", "Si", "C", "C", "C", "C", "C", "C", "C", "Si", "Si", "Si", "Si", "Si", "Si", "Si", "C", "C", "C", "C", "C", "C", "C", "Si", "Si", "Si", "Si", "Si", "Si", "Si", "C", "C", "C", "C", "C", "C", "C", "Si", "Si", "Si", "Si", "Si", "Si", "Si", "C", "C", "C", "C", "C", "C", "C", "Si", "Si", "Si", "Si", "Si", "Si", "Si", "C", "C", "C", "C", "C", "C", "C", "Si", "Si", "Si", "Si", "Si", "Si", "Si", "Au", "Au", "Au", "Cu", "Au", "Cu", "Au", "Si", "Au", "Cu", "Au", "Cu", "Au", "Au", "Cu", "Cu", "Au", "Au", "Au", "Au", "Cu", "Cu", "Cu", "Cu", "Au", "Au", "Au", "Au", "Cu", "Cu", "Cu", "Cu", "Au", "Au", "Au", "Au", "Cu", "Cu", "Cu", "Cu"], "cartesian_positions_angstrom": [[-5.226, 4.45, -15.893], [-1.767, 5.096, -15.882], [-4.54, 0.479, -15.869], [-2.35, -1.26, -15.901], [-1.096, 1.109, -15.78], [-5.818, -1.881, -15.818], [-3.135, 2.77, -15.743], [-6.655, 2.147, -15.699], [-5.461, -3.69, -14.041], [-4.901, 3.024, -13.86], [-6.273, 0.035, -13.756], [-3.02, 0.244, -13.74], [-1.416, 2.795, -13.712], [-3.217, 5.173, -13.656], [-5.778, -1.919, -12.305], [-3.37, -1.761, -12.303], [-1.189, 0.846, -12.289], [-4.694, 1.207, -12.254], [-3.136, 3.229, -12.24], [-1.602, 6.553, -12.235], [-6.381, 3.235, -12.145], [-6.133, -1.791, -10.426], [-3.082, -1.761, -10.418], [-1.515, 0.902, -10.402], [-3.086, 3.539, -10.395], [-4.636, 0.902, -10.382], [-1.55, 6.21, -10.377], [-6.157, 3.548, -10.321], [-1.532, 4.427, -9.806], [-4.612, 4.449, -9.769], [-4.619, -0.883, -9.765], [-1.545, -0.883, -9.768], [-3.073, 1.766, -9.757], [-6.152, -3.543, -9.725], [-6.169, 1.764, -9.708], [-1.535, 4.434, -7.904], [-4.612, 4.445, -7.884], [-4.617, -0.885, -7.881], [-1.543, -0.885, -7.882], [-3.075, 1.771, -7.876], [-6.155, -3.547, -7.856], [-6.158, 1.77, -7.845], [-3.072, 5.328, -7.247], [-3.079, -0.003, -7.233], [-1.542, 2.667, -7.234], [-4.611, -2.661, -7.233], [-4.614, 2.666, -7.234], [-6.158, -0.009, -7.231], [-0.007, 0.001, -7.225], [-4.613, -2.664, -5.346], [-6.156, -0.005, -5.345], [-3.078, -0.0, -5.346], [-4.615, 2.666, -5.347], [-0.004, 0.0, -5.341], [-1.542, 2.666, -5.347], [-3.074, 5.329, -5.355], [-6.154, -3.551, -4.716], [-1.54, 4.44, -4.715], [-4.615, -0.889, -4.715], [-6.154, 1.775, -4.717], [-1.54, -0.89, -4.716], [-3.078, 1.776, -4.716], [-4.612, 4.442, -4.717], [-6.153, -3.553, -2.831], [-1.538, 4.441, -2.831], [-4.615, -0.888, -2.831], [-6.153, 1.776, -2.831], [-1.538, -0.888, -2.831], [-3.077, 1.776, -2.831], [-4.615, 4.441, -2.831], [-1.538, 0.888, -2.204], [-3.077, 3.553, -2.204], [-6.153, -1.776, -2.204], [-1.538, 6.217, -2.204], [-3.077, -1.776, -2.204], [-4.615, 0.888, -2.204], [-6.153, 3.553, -2.204], [-1.538, 0.888, -0.317], [-3.077, 3.553, -0.317], [-6.153, -1.776, -0.317], [-1.538, 6.217, -0.317], [-3.077, -1.776, -0.317], [-4.615, 0.888, -0.317], [-6.153, 3.553, -0.317], [-4.615, -2.664, 0.314], [-6.153, 0.0, 0.314], [-3.077, 0.0, 0.314], [-4.615, 2.664, 0.314], [0.0, 0.0, 0.314], [-1.538, 2.664, 0.314], [-3.077, 5.329, 0.314], [-4.615, -2.664, 2.206], [-6.153, 0.0, 2.206], [-3.077, 0.0, 2.206], [-4.615, 2.664, 2.206], [0.0, 0.0, 2.206], [-1.538, 2.664, 2.206], [-3.077, 5.329, 2.206], [-1.538, 0.888, 2.831], [-3.077, 3.553, 2.831], [-6.153, -1.776, 2.831], [-1.538, 6.217, 2.831], [-3.077, -1.776, 2.831], [-4.615, 0.888, 2.831], [-6.153, 3.553, 2.831], [-1.537, 0.887, 4.72], [-3.076, 3.554, 4.722], [-6.154, -1.775, 4.723], [-1.538, 6.218, 4.722], [-3.077, -1.774, 4.723], [-4.616, 0.89, 4.72], [-6.152, 3.554, 4.721], [-6.153, -3.553, 5.344], [-1.539, 4.444, 5.352], [-4.618, -0.886, 5.348], [-6.154, 1.777, 5.347], [-1.537, -0.889, 5.35], [-3.076, 1.776, 5.342], [-4.614, 4.443, 5.346], [-3.074, 1.774, 7.23], [-6.151, -3.552, 7.234], [-6.153, 1.777, 7.239], [-4.612, 4.445, 7.237], [-4.622, -0.886, 7.242], [-1.534, -0.89, 7.245], [-1.539, 4.445, 7.251], [-4.614, 2.667, 7.852], [-3.077, -0.005, 7.854], [-1.537, 2.663, 7.856], [-4.613, -2.665, 7.863], [-7.686, 2.668, 7.868], [-6.156, 0.008, 7.882], [-3.081, 5.329, 7.883], [-4.614, 2.666, 9.737], [-3.08, -0.012, 9.746], [-1.544, 2.658, 9.751], [-4.616, -2.663, 9.758], [-6.146, -5.311, 9.771], [-6.166, 0.01, 9.805], [-3.088, 5.335, 9.806], [-3.086, 1.764, 10.352], [-6.155, -3.532, 10.396], [-4.615, -0.893, 10.401], [-1.534, -0.863, 10.411], [-1.554, 4.425, 10.422], [-4.642, 4.429, 10.446], [-6.153, 1.811, 10.453], [-5.491, 3.221, 12.661], [-3.259, 1.546, 12.724], [-1.259, -0.395, 12.794], [-4.047, 5.339, 12.791], [-1.712, 3.985, 12.808], [-6.664, 0.946, 12.818], [-4.689, -0.967, 12.818], [-5.986, -3.212, 12.818], [-1.371, 1.817, 14.85], [-7.064, 2.765, 14.835], [-4.211, -2.869, 14.909], [-3.611, 3.456, 14.861], [-4.975, 1.134, 14.934], [-2.289, 5.792, 14.943], [-2.874, -0.519, 14.959], [-6.296, -1.145, 15.006], [-4.57, -0.864, 16.986], [-5.345, 3.141, 16.929], [-1.907, 3.782, 16.945], [-1.093, -0.18, 16.93], [-5.916, -3.186, 16.988], [-6.694, 0.801, 16.967], [-3.196, 1.472, 16.89], [-4.018, 5.466, 16.937], [-4.19, -2.865, 19.0], [-4.935, 1.154, 18.969], [-1.496, 1.812, 18.985], [-2.286, 5.794, 18.973], [-7.068, 2.796, 18.975], [-6.324, -1.187, 19.0], [-2.822, -0.519, 18.964], [-3.616, 3.47, 18.986], [-5.351, 3.141, 21.015], [-4.546, -0.862, 20.98], [-1.105, -0.178, 20.998], [-1.906, 3.8, 21.039], [-6.699, 0.796, 20.992], [-5.927, -3.179, 21.065], [-4.003, 5.468, 21.037], [-3.192, 1.484, 21.026]]}, "structure_relaxed_in_r2scan": {"lattice_angstrom": [[-1.538, 7.993, 0.0], [-6.153, -5.329, 0.0], [-2.567, 2.408, 38.79]], "species": ["Cu", "Cu", "Cu", "Au", "Cu", "Au", "Au", "Au", "Cu", "Cu", "Au", "Au", "Cu", "Au", "Si", "Si", "Si", "Si", "Si", "Si", "Si", "C", "C", "C", "C", "C", "C", "C", "Si", "Si", "Si", "Si", "Si", "Si", "Si", "C", "C", "C", "C", "C", "C", "C", "Si", "Si", "Si", "Si", "Si", "Si", "Si", "C", "C", "C", "C", "C", "C", "C", "Si", "Si", "Si", "Si", "Si", "Si", "Si", "C", "C", "C", "C", "C", "C", "C", "Si", "Si", "Si", "Si", "Si", "Si", "Si", "C", "C", "C", "C", "C", "C", "C", "Si", "Si", "Si", "Si", "Si", "Si", "Si", "C", "C", "C", "C", "C", "C", "C", "Si", "Si", "Si", "Si", "Si", "Si", "Si", "C", "C", "C", "C", "C", "C", "C", "Si", "Si", "Si", "Si", "Si", "Si", "Si", "C", "C", "C", "C", "C", "C", "C", "Si", "Si", "Si", "Si", "Si", "Si", "Si", "C", "C", "C", "C", "C", "C", "C", "Si", "Si", "Si", "Si", "Si", "Si", "Si", "Au", "Au", "Au", "Cu", "Au", "Cu", "Au", "Si", "Au", "Cu", "Au", "Cu", "Au", "Au", "Cu", "Cu", "Au", "Au", "Au", "Au", "Cu", "Cu", "Cu", "Cu", "Au", "Au", "Au", "Au", "Cu", "Cu", "Cu", "Cu", "Au", "Au", "Au", "Au", "Cu", "Cu", "Cu", "Cu"], "cartesian_positions_angstrom": [[-5.278, 4.423, -15.89], [-1.779, 5.09, -15.878], [-4.52, 0.437, -15.878], [-2.393, -1.33, -15.92], [-1.146, 1.059, -15.764], [-5.833, -1.912, -15.864], [-3.182, 2.755, -15.763], [-6.627, 2.118, -15.697], [-5.538, -3.702, -14.058], [-4.881, 3.109, -13.798], [-6.18, -0.028, -13.791], [-2.963, 0.162, -13.728], [-1.42, 2.969, -13.812], [-3.18, 5.201, -13.597], [-5.756, -1.959, -12.288], [-3.353, -1.764, -12.276], [-1.337, 1.125, -12.291], [-4.652, 1.205, -12.274], [-3.101, 3.201, -12.232], [-1.496, 6.486, -12.244], [-6.486, 3.208, -12.166], [-6.125, -1.794, -10.414], [-3.075, -1.757, -10.405], [-1.525, 0.924, -10.393], [-3.086, 3.534, -10.384], [-4.623, 0.906, -10.389], [-1.53, 6.203, -10.381], [-6.177, 3.54, -10.34], [-1.528, 4.424, -9.806], [-4.62, 4.443, -9.788], [-4.612, -0.876, -9.763], [-1.533, -0.877, -9.788], [-3.078, 1.772, -9.739], [-6.153, -3.546, -9.72], [-6.158, 1.766, -9.714], [-1.532, 4.434, -7.9], [-4.618, 4.443, -7.891], [-4.615, -0.885, -7.875], [-1.538, -0.884, -7.891], [-3.075, 1.774, -7.86], [-6.155, -3.547, -7.85], [-6.156, 1.773, -7.845], [-3.072, 5.327, -7.259], [-3.075, -0.002, -7.237], [-1.539, 2.67, -7.231], [-4.611, -2.662, -7.235], [-4.614, 2.668, -7.235], [-6.155, -0.006, -7.234], [-0.005, 0.0, -7.23], [-4.612, -2.664, -5.344], [-6.153, -0.002, -5.343], [-3.077, -0.002, -5.347], [-4.615, 2.668, -5.346], [-0.002, -0.001, -5.342], [-1.542, 2.666, -5.342], [-3.073, 5.329, -5.359], [-6.155, -3.552, -4.716], [-1.538, 4.441, -4.716], [-4.614, -0.889, -4.715], [-6.153, 1.777, -4.716], [-1.539, -0.889, -4.717], [-3.079, 1.776, -4.716], [-4.611, 4.443, -4.718], [-6.153, -3.553, -2.831], [-1.538, 4.441, -2.831], [-4.615, -0.888, -2.831], [-6.153, 1.776, -2.831], [-1.538, -0.888, -2.831], [-3.077, 1.776, -2.831], [-4.615, 4.441, -2.831], [-1.538, 0.888, -2.204], [-3.077, 3.553, -2.204], [-6.153, -1.776, -2.204], [-1.538, 6.217, -2.204], [-3.077, -1.776, -2.204], [-4.615, 0.888, -2.204], [-6.153, 3.553, -2.204], [-1.538, 0.888, -0.317], [-3.077, 3.553, -0.317], [-6.153, -1.776, -0.317], [-1.538, 6.217, -0.317], [-3.077, -1.776, -0.317], [-4.615, 0.888, -0.317], [-6.153, 3.553, -0.317], [-4.615, -2.664, 0.314], [-6.153, 0.0, 0.314], [-3.077, 0.0, 0.314], [-4.615, 2.664, 0.314], [0.0, 0.0, 0.314], [-1.538, 2.664, 0.314], [-3.077, 5.329, 0.314], [-4.615, -2.664, 2.206], [-6.153, 0.0, 2.206], [-3.077, 0.0, 2.206], [-4.615, 2.664, 2.206], [0.0, 0.0, 2.206], [-1.538, 2.664, 2.206], [-3.077, 5.329, 2.206], [-1.538, 0.888, 2.831], [-3.077, 3.553, 2.831], [-6.153, -1.776, 2.831], [-1.538, 6.217, 2.831], [-3.077, -1.776, 2.831], [-4.615, 0.888, 2.831], [-6.153, 3.553, 2.831], [-1.536, 0.888, 4.715], [-3.075, 3.555, 4.717], [-6.154, -1.775, 4.718], [-1.539, 6.218, 4.717], [-3.077, -1.774, 4.717], [-4.616, 0.89, 4.715], [-6.152, 3.554, 4.717], [-6.151, -3.552, 5.343], [-1.538, 4.444, 5.349], [-4.618, -0.885, 5.343], [-6.155, 1.776, 5.343], [-1.537, -0.888, 5.345], [-3.075, 1.776, 5.338], [-4.613, 4.444, 5.343], [-3.076, 1.774, 7.219], [-6.152, -3.549, 7.227], [-6.157, 1.777, 7.23], [-4.613, 4.447, 7.227], [-4.622, -0.886, 7.23], [-1.534, -0.888, 7.234], [-1.539, 4.445, 7.243], [-4.616, 2.667, 7.841], [-3.078, -0.004, 7.849], [-1.54, 2.663, 7.85], [-4.613, -2.662, 7.858], [-7.69, 2.672, 7.864], [-6.156, 0.008, 7.878], [-3.081, 5.333, 7.875], [-4.619, 2.666, 9.717], [-3.086, -0.009, 9.738], [-1.553, 2.663, 9.743], [-4.621, -2.66, 9.748], [-6.153, -5.31, 9.76], [-6.166, 0.01, 9.799], [-3.09, 5.34, 9.792], [-3.1, 1.769, 10.34], [-6.163, -3.53, 10.376], [-4.618, -0.89, 10.387], [-1.54, -0.86, 10.402], [-1.56, 4.433, 10.408], [-4.644, 4.423, 10.423], [-6.159, 1.817, 10.442], [-5.576, 3.221, 12.602], [-3.308, 1.594, 12.697], [-1.342, -0.435, 12.762], [-4.037, 5.25, 12.752], [-1.737, 3.962, 12.771], [-6.696, 0.937, 12.77], [-4.648, -0.966, 12.794], [-5.997, -3.183, 12.759], [-1.372, 1.789, 14.772], [-7.082, 2.715, 14.808], [-4.204, -2.911, 14.852], [-3.607, 3.421, 14.833], [-4.983, 1.114, 14.889], [-2.339, 5.764, 14.896], [-2.883, -0.539, 14.959], [-6.321, -1.157, 14.954], [-4.613, -0.891, 16.928], [-5.35, 3.108, 16.875], [-1.898, 3.752, 16.895], [-1.075, -0.197, 16.887], [-5.922, -3.211, 16.932], [-6.71, 0.777, 16.902], [-3.178, 1.444, 16.814], [-4.039, 5.448, 16.887], [-4.197, -2.885, 18.916], [-4.908, 1.132, 18.884], [-1.511, 1.788, 18.922], [-2.312, 5.769, 18.891], [-7.065, 2.768, 18.903], [-6.342, -1.198, 18.943], [-2.831, -0.543, 18.896], [-3.62, 3.449, 18.914], [-5.355, 3.134, 20.94], [-4.558, -0.885, 20.904], [-1.101, -0.189, 20.923], [-1.927, 3.775, 20.969], [-6.696, 0.781, 20.877], [-5.935, -3.189, 20.966], [-4.014, 5.458, 20.943], [-3.204, 1.468, 20.961]]}}, {"contact_face": "(110)", "contact_strains_percent": [5.4, -4.3], "area_angstrom2": 57.4, "formula": "C63Au28Cu26Si70", "electron_barrier_eV": 1.35, "hole_barrier_eV": 1.56, "interface_energy_J_per_m2": 1.59, "rough_electron_barrier_at_the_opposite_face_eV": 1.0, "k_mesh": [6, 4, 1], "largest_force_eV_per_angstrom": 0.059, "relaxation_settled": true, "thickest_mixed_layer_angstrom": 0.0, "contact_atoms": 54, "contact_atoms_over_3.6_angstrom_from_the_semiconductors": 36, "structure_from_the_learned_potential": {"lattice_angstrom": [[0.0, 5.329, 0.0], [-10.768, -2.664, 0.0], [-1.456, 1.425, 39.042]], "species": ["Cu", "Cu", "Au", "Cu", "Au", "Au", "Cu", "Au", "Cu", "Au", "Cu", "Cu", "Cu", "Au", "Si", "Si", "Si", "Si", "Si", "Si", "Si", "C", "C", "C", "C", "C", "C", "C", "Si", "Si", "Si", "Si", "Si", "Si", "Si", "C", "C", "C", "C", "C", "C", "C", "Si", "Si", "Si", "Si", "Si", "Si", "Si", "C", "C", "C", "C", "C", "C", "C", "Si", "Si", "Si", "Si", "Si", "Si", "Si", "C", "C", "C", "C", "C", "C", "C", "Si", "Si", "Si", "Si", "Si", "Si", "Si", "C", "C", "C", "C", "C", "C", "C", "Si", "Si", "Si", "Si", "Si", "Si", "Si", "C", "C", "C", "C", "C", "C", "C", "Si", "Si", "Si", "Si", "Si", "Si", "Si", "C", "C", "C", "C", "C", "C", "C", "Si", "Si", "Si", "Si", "Si", "Si", "Si", "C", "C", "C", "C", "C", "C", "C", "Si", "Si", "Si", "Si", "Si", "Si", "Si", "C", "C", "C", "C", "C", "C", "C", "Si", "Si", "Si", "Si", "Si", "Si", "Si", "Au", "Au", "Au", "Au", "Cu", "Au", "Cu", "Au", "Cu", "Au", "Au", "Cu", "Cu", "Au", "Cu", "Au", "Au", "Au", "Au", "Au", "Cu", "Cu", "Cu", "Cu", "Au", "Au", "Au", "Au", "Cu", "Cu", "Cu", "Cu", "Au", "Au", "Au", "Au", "Cu", "Cu", "Cu", "Cu"], "cartesian_positions_angstrom": [[-9.392, 1.192, -15.849], [-6.358, 3.386, -15.693], [-1.368, 4.154, -15.858], [-4.178, -0.425, -15.882], [-3.731, 2.248, -15.85], [-9.316, -1.504, -15.682], [-1.174, 1.439, -15.676], [-6.628, 0.681, -15.454], [-10.671, 2.286, -13.8], [-2.854, 0.286, -13.784], [-8.891, 0.148, -13.703], [-1.953, 2.884, -13.688], [-5.062, 2.33, -13.662], [-7.795, 2.635, -13.622], [-0.005, 3.205, -12.308], [-3.614, 3.702, -12.309], [-1.165, 1.091, -12.279], [-9.502, -1.6, -12.259], [-7.212, 0.678, -12.236], [-6.122, -1.516, -12.193], [-4.764, 0.61, -12.174], [-3.139, 3.566, -10.438], [-10.766, 0.878, -10.425], [-1.522, 0.901, -10.42], [-7.645, 0.875, -10.391], [-9.234, -1.768, -10.39], [-6.165, 3.544, -10.327], [-4.606, 0.877, -10.325], [-1.556, 4.44, -9.835], [-9.217, 1.768, -9.815], [-3.07, 1.786, -9.792], [-7.698, -0.892, -9.733], [-10.767, -0.883, -9.731], [-6.142, 1.773, -9.717], [-4.628, -0.893, -9.691], [-1.545, 4.439, -7.922], [-9.227, 1.77, -7.908], [-3.071, 1.783, -7.894], [-7.699, -0.891, -7.857], [-10.77, -0.887, -7.862], [-6.151, 1.774, -7.844], [-4.617, -0.892, -7.83], [-0.002, 5.321, -7.257], [-1.541, 2.671, -7.245], [-3.069, 0.005, -7.242], [-7.698, 2.66, -7.23], [-9.233, 0.003, -7.232], [-4.609, 2.659, -7.218], [-6.16, -0.004, -7.212], [-9.232, 0.003, -5.345], [-6.156, -0.002, -5.332], [-7.697, 2.663, -5.343], [-3.072, 0.003, -5.35], [-4.613, 2.66, -5.335], [-0.002, -0.003, -5.36], [-1.541, 2.669, -5.352], [-0.002, 1.776, -4.724], [-7.695, -0.889, -4.714], [-9.234, 1.777, -4.717], [-4.612, -0.888, -4.716], [-6.156, 1.776, -4.713], [-1.537, 4.442, -4.72], [-3.074, 1.776, -4.716], [0.0, 1.776, -2.831], [-7.692, -0.888, -2.831], [-9.23, 1.776, -2.831], [-4.615, -0.888, -2.831], [-6.153, 1.776, -2.831], [-1.538, 4.441, -2.831], [-3.077, 1.776, -2.831], [-1.538, 0.888, -2.204], [-9.23, -1.776, -2.204], [0.0, 3.553, -2.204], [-6.153, 3.553, -2.204], [-7.692, 0.888, -2.204], [-3.077, 3.553, -2.204], [-4.615, 0.888, -2.204], [-1.538, 0.888, -0.317], [-9.23, -1.776, -0.317], [0.0, 3.553, -0.317], [-6.153, 3.553, -0.317], [-7.692, 0.888, -0.317], [-3.077, 3.553, -0.317], [-4.615, 0.888, -0.317], [-9.23, 0.0, 0.314], [-6.153, 0.0, 0.314], [-7.692, 2.664, 0.314], [-3.077, 0.0, 0.314], [-4.615, 2.664, 0.314], [0.0, 0.0, 0.314], [-1.538, 2.664, 0.314], [-9.23, 0.0, 2.206], [-6.153, 0.0, 2.206], [-7.692, 2.664, 2.206], [-3.077, 0.0, 2.206], [-4.615, 2.664, 2.206], [0.0, 0.0, 2.206], [-1.538, 2.664, 2.206], [-1.538, 0.888, 2.831], [-9.23, -1.776, 2.831], [0.0, 3.553, 2.831], [-6.153, 3.553, 2.831], [-7.692, 0.888, 2.831], [-3.077, 3.553, 2.831], [-4.615, 0.888, 2.831], [-1.539, 0.889, 4.723], [-9.231, -1.776, 4.722], [-0.001, 3.553, 4.721], [-6.153, 3.555, 4.721], [-7.692, 0.89, 4.72], [-3.077, 3.553, 4.722], [-4.614, 0.89, 4.722], [-0.001, 1.778, 5.349], [-7.694, -0.886, 5.345], [-9.232, 1.775, 5.348], [-4.614, -0.886, 5.345], [-6.153, 1.779, 5.344], [-1.539, 4.44, 5.35], [-3.076, 1.778, 5.349], [-6.154, 1.78, 7.235], [-4.612, -0.885, 7.238], [-7.693, -0.885, 7.237], [-9.232, 1.773, 7.24], [-10.77, -0.887, 7.24], [-3.075, 1.781, 7.244], [-1.538, 4.438, 7.243], [-6.152, 0.002, 7.855], [-4.616, 2.668, 7.861], [-7.696, 2.667, 7.855], [-3.071, 0.005, 7.864], [-10.77, 2.669, 7.864], [-9.235, -0.006, 7.873], [-1.534, 2.662, 7.881], [-6.144, 0.005, 9.757], [-7.704, 2.666, 9.752], [-4.628, 2.675, 9.768], [-10.772, 2.665, 9.754], [-3.063, 0.011, 9.769], [-9.234, -0.016, 9.783], [-1.537, 2.656, 9.795], [-4.598, -0.873, 10.388], [-6.172, 1.782, 10.387], [-9.245, 1.773, 10.373], [-7.682, -0.894, 10.401], [-1.522, 4.439, 10.403], [-3.09, 1.786, 10.419], [-10.769, -0.92, 10.498], [-4.193, -0.686, 12.795], [-6.997, -0.919, 12.771], [-6.47, 1.749, 12.798], [-9.334, 1.615, 12.763], [-1.134, 1.598, 12.782], [-3.652, 1.976, 12.83], [-9.543, -1.087, 12.751], [-1.391, 4.294, 12.846], [-10.606, -2.584, 14.882], [-10.688, 0.038, 14.936], [-2.507, 0.478, 15.058], [-2.602, 3.157, 15.077], [-5.23, 0.767, 15.045], [-5.422, 3.429, 15.073], [-8.238, -1.159, 15.075], [-7.978, 1.508, 15.173], [-6.663, -0.19, 17.07], [-3.914, 1.973, 17.071], [-9.422, -2.136, 17.188], [-1.15, 4.208, 17.101], [-6.68, 2.474, 17.167], [-3.929, -0.698, 17.037], [-9.355, 0.507, 17.16], [-1.149, 1.572, 17.076], [-5.329, 3.541, 19.105], [-2.534, 0.424, 19.109], [-8.048, 1.568, 19.219], [-10.666, -0.214, 19.295], [-5.288, 0.891, 19.07], [-2.582, 3.089, 19.086], [-8.027, -1.11, 19.117], [-10.663, 2.44, 19.372], [-3.979, 1.986, 21.138], [-1.367, 4.004, 21.259], [-6.658, -0.104, 21.086], [-9.27, -1.715, 21.335], [-3.99, -0.672, 21.035], [-1.278, 1.36, 21.299], [-6.723, 2.563, 21.294], [-9.28, 0.958, 21.466]]}, "structure_relaxed_in_r2scan": {"lattice_angstrom": [[0.0, 5.329, 0.0], [-10.768, -2.664, 0.0], [-1.446, 1.396, 38.975]], "species": ["Cu", "Cu", "Au", "Cu", "Au", "Au", "Cu", "Au", "Cu", "Au", "Cu", "Cu", "Cu", "Au", "Si", "Si", "Si", "Si", "Si", "Si", "Si", "C", "C", "C", "C", "C", "C", "C", "Si", "Si", "Si", "Si", "Si", "Si", "Si", "C", "C", "C", "C", "C", "C", "C", "Si", "Si", "Si", "Si", "Si", "Si", "Si", "C", "C", "C", "C", "C", "C", "C", "Si", "Si", "Si", "Si", "Si", "Si", "Si", "C", "C", "C", "C", "C", "C", "C", "Si", "Si", "Si", "Si", "Si", "Si", "Si", "C", "C", "C", "C", "C", "C", "C", "Si", "Si", "Si", "Si", "Si", "Si", "Si", "C", "C", "C", "C", "C", "C", "C", "Si", "Si", "Si", "Si", "Si", "Si", "Si", "C", "C", "C", "C", "C", "C", "C", "Si", "Si", "Si", "Si", "Si", "Si", "Si", "C", "C", "C", "C", "C", "C", "C", "Si", "Si", "Si", "Si", "Si", "Si", "Si", "C", "C", "C", "C", "C", "C", "C", "Si", "Si", "Si", "Si", "Si", "Si", "Si", "Au", "Au", "Au", "Au", "Cu", "Au", "Cu", "Au", "Cu", "Au", "Au", "Cu", "Cu", "Au", "Cu", "Au", "Au", "Au", "Au", "Au", "Cu", "Cu", "Cu", "Cu", "Au", "Au", "Au", "Au", "Cu", "Cu", "Cu", "Cu", "Au", "Au", "Au", "Au", "Cu", "Cu", "Cu", "Cu"], "cartesian_positions_angstrom": [[-9.406, 1.18, -15.86], [-6.329, 3.452, -15.657], [-1.381, 4.142, -15.85], [-4.173, -0.391, -15.917], [-3.761, 2.28, -15.872], [-9.325, -1.506, -15.662], [-1.192, 1.426, -15.64], [-6.626, 0.741, -15.498], [-10.654, 2.283, -13.784], [-2.849, 0.279, -13.796], [-8.903, 0.174, -13.683], [-1.997, 2.888, -13.666], [-5.07, 2.29, -13.636], [-7.791, 2.628, -13.625], [-0.021, 3.202, -12.293], [-3.63, 3.707, -12.283], [-1.171, 1.097, -12.283], [-9.496, -1.59, -12.268], [-7.206, 0.673, -12.235], [-6.108, -1.529, -12.19], [-4.755, 0.58, -12.162], [-3.139, 3.565, -10.422], [-10.766, 0.873, -10.42], [-1.521, 0.901, -10.42], [-7.637, 0.88, -10.389], [-9.235, -1.762, -10.396], [-6.161, 3.542, -10.319], [-4.605, 0.866, -10.314], [-1.555, 4.441, -9.835], [-9.213, 1.77, -9.825], [-3.07, 1.782, -9.794], [-7.695, -0.892, -9.739], [-10.767, -0.886, -9.729], [-6.136, 1.775, -9.717], [-4.625, -0.897, -9.678], [-1.542, 4.439, -7.919], [-9.224, 1.773, -7.911], [-3.07, 1.78, -7.89], [-7.698, -0.889, -7.858], [-10.768, -0.886, -7.86], [-6.149, 1.773, -7.841], [-4.618, -0.894, -7.821], [0.0, 5.32, -7.262], [-1.541, 2.671, -7.248], [-3.067, 0.004, -7.243], [-7.696, 2.661, -7.235], [-9.23, 0.006, -7.238], [-4.607, 2.656, -7.219], [-6.159, -0.003, -7.214], [-9.231, 0.004, -5.347], [-6.156, -0.003, -5.331], [-7.696, 2.663, -5.344], [-3.07, 0.002, -5.349], [-4.611, 2.658, -5.334], [0.0, -0.003, -5.36], [-1.539, 2.669, -5.352], [-0.001, 1.776, -4.724], [-7.695, -0.889, -4.714], [-9.232, 1.776, -4.717], [-4.611, -0.889, -4.716], [-6.155, 1.775, -4.713], [-1.536, 4.442, -4.719], [-3.072, 1.776, -4.715], [0.0, 1.776, -2.831], [-7.692, -0.888, -2.831], [-9.23, 1.776, -2.831], [-4.615, -0.888, -2.831], [-6.153, 1.776, -2.831], [-1.538, 4.441, -2.831], [-3.077, 1.776, -2.831], [-1.538, 0.888, -2.204], [-9.23, -1.776, -2.204], [0.0, 3.553, -2.204], [-6.153, 3.553, -2.204], [-7.692, 0.888, -2.204], [-3.077, 3.553, -2.204], [-4.615, 0.888, -2.204], [-1.538, 0.888, -0.317], [-9.23, -1.776, -0.317], [0.0, 3.553, -0.317], [-6.153, 3.553, -0.317], [-7.692, 0.888, -0.317], [-3.077, 3.553, -0.317], [-4.615, 0.888, -0.317], [-9.23, 0.0, 0.314], [-6.153, 0.0, 0.314], [-7.692, 2.664, 0.314], [-3.077, 0.0, 0.314], [-4.615, 2.664, 0.314], [0.0, 0.0, 0.314], [-1.538, 2.664, 0.314], [-9.23, 0.0, 2.206], [-6.153, 0.0, 2.206], [-7.692, 2.664, 2.206], [-3.077, 0.0, 2.206], [-4.615, 2.664, 2.206], [0.0, 0.0, 2.206], [-1.538, 2.664, 2.206], [-1.538, 0.888, 2.831], [-9.23, -1.776, 2.831], [0.0, 3.553, 2.831], [-6.153, 3.553, 2.831], [-7.692, 0.888, 2.831], [-3.077, 3.553, 2.831], [-4.615, 0.888, 2.831], [-1.538, 0.889, 4.721], [-9.23, -1.774, 4.72], [-0.0, 3.554, 4.718], [-6.152, 3.555, 4.72], [-7.691, 0.89, 4.718], [-3.076, 3.554, 4.719], [-4.614, 0.891, 4.72], [-0.001, 1.779, 5.35], [-7.692, -0.885, 5.348], [-9.231, 1.777, 5.348], [-4.613, -0.886, 5.348], [-6.153, 1.779, 5.347], [-1.538, 4.441, 5.35], [-3.075, 1.779, 5.352], [-6.153, 1.78, 7.236], [-4.611, -0.882, 7.239], [-7.692, -0.884, 7.237], [-9.232, 1.776, 7.237], [-10.769, -0.885, 7.24], [-3.076, 1.782, 7.245], [-1.538, 4.442, 7.24], [-6.151, 0.003, 7.864], [-4.616, 2.671, 7.87], [-7.696, 2.668, 7.863], [-3.07, 0.007, 7.873], [-10.77, 2.67, 7.871], [-9.233, -0.002, 7.876], [-1.534, 2.667, 7.884], [-6.148, 0.006, 9.766], [-7.703, 2.67, 9.758], [-4.624, 2.676, 9.773], [-10.772, 2.665, 9.758], [-3.065, 0.013, 9.776], [-9.233, -0.006, 9.783], [-1.535, 2.666, 9.793], [-4.604, -0.874, 10.398], [-6.168, 1.785, 10.389], [-9.244, 1.779, 10.385], [-7.692, -0.89, 10.407], [-1.526, 4.446, 10.411], [-3.08, 1.788, 10.422], [-10.77, -0.916, 10.488], [-4.235, -0.68, 12.784], [-7.034, -0.887, 12.751], [-6.431, 1.78, 12.776], [-9.316, 1.656, 12.757], [-1.122, 1.546, 12.712], [-3.615, 1.985, 12.798], [-9.554, -1.04, 12.678], [-1.418, 4.259, 12.82], [-10.617, -2.545, 14.804], [-10.716, 0.084, 14.859], [-2.5, 0.513, 15.01], [-2.644, 3.193, 15.053], [-5.214, 0.742, 14.988], [-5.469, 3.399, 15.026], [-8.291, -1.208, 15.05], [-7.957, 1.451, 15.139], [-6.645, -0.223, 17.01], [-3.934, 1.966, 17.014], [-9.432, -2.262, 17.142], [-1.14, 4.24, 17.044], [-6.685, 2.443, 17.14], [-3.919, -0.703, 16.969], [-9.35, 0.376, 17.088], [-1.121, 1.599, 17.007], [-5.324, 3.537, 19.046], [-2.512, 0.455, 19.039], [-8.068, 1.49, 19.157], [-10.676, -0.229, 19.238], [-5.276, 0.885, 19.025], [-2.593, 3.12, 18.988], [-8.034, -1.178, 19.026], [-10.664, 2.424, 19.374], [-3.93, 2.018, 21.081], [-1.409, 3.95, 21.216], [-6.684, -0.144, 21.022], [-9.244, -1.683, 21.3], [-4.004, -0.628, 20.955], [-1.256, 1.309, 21.254], [-6.702, 2.518, 21.192], [-9.317, 0.981, 21.421]]}}, {"contact_face": "(100)", "contact_strains_percent": [6.6, 1.9], "area_angstrom2": 65.6, "formula": "C64Au31Cu25Si72", "electron_barrier_eV": 1.32, "hole_barrier_eV": 1.59, "interface_energy_J_per_m2": 1.71, "rough_electron_barrier_at_the_opposite_face_eV": 1.22, "k_mesh": [4, 4, 1], "largest_force_eV_per_angstrom": 0.102, "relaxation_settled": true, "thickest_mixed_layer_angstrom": 0.1, "contact_atoms": 56, "contact_atoms_over_3.6_angstrom_from_the_semiconductors": 36, "structure_from_the_learned_potential": {"lattice_angstrom": [[6.153, 0.0, 0.0], [0.0, 10.658, 0.0], [-2.339, -3.913, 35.554]], "species": ["Au", "Au", "Au", "Au", "Au", "Au", "Cu", "Cu", "Cu", "Cu", "Cu", "Cu", "Au", "Au", "Au", "Au", "Au", "Au", "Si", "Cu", "Si", "Si", "Si", "Si", "Si", "Si", "C", "C", "C", "C", "C", "C", "C", "C", "Si", "Si", "Si", "Si", "Si", "Si", "Si", "Si", "C", "C", "C", "C", "C", "C", "C", "C", "Si", "Si", "Si", "Si", "Si", "Si", "Si", "Si", "C", "C", "C", "C", "C", "C", "C", "C", "Si", "Si", "Si", "Si", "Si", "Si", "Si", "Si", "C", "C", "C", "C", "C", "C", "C", "C", "Si", "Si", "Si", "Si", "Si", "Si", "Si", "Si", "C", "C", "C", "C", "C", "C", "C", "C", "Si", "Si", "Si", "Si", "Si", "Si", "Si", "Si", "C", "C", "C", "C", "C", "C", "C", "C", "Si", "Si", "Si", "Si", "Si", "Si", "Si", "Si", "C", "C", "C", "C", "C", "C", "C", "C", "Si", "Si", "Si", "Si", "Si", "Si", "Si", "Si", "C", "C", "C", "C", "C", "C", "C", "C", "Si", "Si", "Si", "Si", "Si", "Si", "Si", "Si", "Si", "Au", "Au", "Au", "Au", "Au", "Au", "Au", "Cu", "Cu", "Cu", "Cu", "Cu", "Cu", "Au", "Au", "Au", "Au", "Au", "Au", "Cu", "Cu", "Cu", "Cu", "Cu", "Cu", "Au", "Au", "Au", "Au", "Au", "Au", "Cu", "Cu", "Cu", "Cu", "Cu", "Cu"], "cartesian_positions_angstrom": [[0.01, 8.262, -14.307], [3.062, 8.259, -14.315], [0.006, 1.282, -14.22], [3.063, 1.294, -14.196], [3.052, 4.66, -14.107], [0.018, 4.666, -14.118], [4.61, 10.06, -13.205], [1.539, 10.027, -13.076], [4.61, 6.576, -13.005], [1.535, 6.598, -12.923], [4.622, 2.96, -12.732], [1.518, 2.902, -12.711], [6.052, 8.458, -11.528], [3.177, 8.462, -11.529], [6.11, 0.754, -11.448], [3.123, 0.742, -11.434], [3.152, 5.145, -11.326], [6.071, 5.141, -11.326], [4.621, 9.855, -9.966], [1.526, 9.664, -9.846], [2.687, 7.024, -9.716], [4.613, 3.932, -9.706], [0.384, 7.017, -9.716], [1.539, 4.193, -9.706], [0.146, 2.177, -9.63], [2.928, 2.175, -9.626], [4.614, 9.786, -8.013], [3.082, 7.093, -7.882], [6.145, 7.092, -7.881], [4.614, 4.413, -7.865], [1.537, 9.758, -7.874], [1.537, 4.446, -7.835], [0.012, 1.789, -7.803], [3.063, 1.788, -7.8], [4.614, 8.005, -7.316], [3.05, 10.636, -7.298], [0.024, 10.637, -7.299], [1.537, 8.022, -7.242], [6.14, 5.324, -7.236], [3.088, 5.325, -7.236], [4.614, 2.65, -7.172], [1.537, 2.669, -7.149], [-0.011, -0.004, -5.371], [3.085, -0.005, -5.371], [1.537, 2.666, -5.294], [-0.006, 5.328, -5.346], [4.614, 2.664, -5.307], [3.08, 5.328, -5.346], [1.537, 7.985, -5.347], [4.614, 8.003, -5.395], [4.615, 9.772, -4.732], [1.537, 9.77, -4.738], [6.15, 1.762, -4.707], [4.615, 4.442, -4.706], [3.079, 1.761, -4.707], [1.538, 4.448, -4.706], [6.15, 7.112, -4.728], [3.079, 7.111, -4.728], [4.615, 9.77, -2.831], [1.538, 9.77, -2.831], [6.153, 1.776, -2.831], [4.615, 4.441, -2.831], [3.077, 1.776, -2.831], [1.538, 4.441, -2.831], [6.153, 7.105, -2.831], [3.077, 7.105, -2.831], [3.077, 8.882, -2.204], [6.153, 8.882, -2.204], [4.615, 0.888, -2.204], [3.077, 3.553, -2.204], [1.538, 0.888, -2.204], [6.153, 3.553, -2.204], [4.615, 6.217, -2.204], [1.538, 6.217, -2.204], [3.077, 8.882, -0.317], [6.153, 8.882, -0.317], [4.615, 0.888, -0.317], [3.077, 3.553, -0.317], [1.538, 0.888, -0.317], [6.153, 3.553, -0.317], [4.615, 6.217, -0.317], [1.538, 6.217, -0.317], [0.0, 0.0, 0.314], [3.077, 0.0, 0.314], [1.538, 2.664, 0.314], [0.0, 5.329, 0.314], [4.615, 2.664, 0.314], [3.077, 5.329, 0.314], [1.538, 7.993, 0.314], [4.615, 7.993, 0.314], [0.0, 0.0, 2.206], [3.077, 0.0, 2.206], [1.538, 2.664, 2.206], [0.0, 5.329, 2.206], [4.615, 2.664, 2.206], [3.077, 5.329, 2.206], [1.538, 7.993, 2.206], [4.615, 7.993, 2.206], [3.077, 8.882, 2.831], [6.153, 8.882, 2.831], [4.615, 0.888, 2.831], [3.077, 3.553, 2.831], [1.538, 0.888, 2.831], [6.153, 3.553, 2.831], [4.615, 6.217, 2.831], [1.538, 6.217, 2.831], [3.074, 8.879, 4.718], [6.152, 8.879, 4.717], [4.616, 0.891, 4.722], [3.075, 3.558, 4.726], [1.54, 0.891, 4.722], [6.152, 3.556, 4.726], [4.617, 6.215, 4.722], [1.54, 6.216, 4.723], [4.613, 9.768, 5.334], [1.535, 9.769, 5.336], [6.156, 1.78, 5.348], [4.614, 4.443, 5.358], [3.079, 1.783, 5.347], [1.534, 4.443, 5.358], [6.155, 7.101, 5.345], [3.08, 7.101, 5.345], [4.607, 9.767, 7.219], [1.53, 9.767, 7.224], [3.087, 7.096, 7.236], [0.007, 7.1, 7.238], [3.085, 1.788, 7.241], [0.009, 1.782, 7.243], [1.526, 4.443, 7.26], [4.61, 4.445, 7.26], [3.069, 10.663, 7.83], [6.139, 10.66, 7.841], [1.55, 7.986, 7.846], [4.626, 7.991, 7.85], [4.63, 2.669, 7.88], [1.546, 2.668, 7.884], [3.064, 5.324, 7.886], [6.143, 5.333, 7.898], [3.046, 0.011, 9.712], [6.114, 10.649, 9.731], [1.576, 7.983, 9.736], [4.649, 7.991, 9.747], [4.66, 2.666, 9.793], [1.564, 2.664, 9.8], [3.034, 5.317, 9.797], [6.115, 5.34, 9.82], [1.512, 9.764, 10.309], [4.57, 9.767, 10.359], [3.118, 1.768, 10.39], [3.115, 7.104, 10.386], [0.044, 1.742, 10.432], [0.043, 7.132, 10.432], [4.57, 4.438, 10.458], [1.487, 4.435, 10.482], [1.188, 9.762, 12.634], [3.842, 9.715, 12.691], [3.656, 1.683, 12.757], [3.62, 7.093, 12.765], [0.527, 1.475, 12.838], [0.464, 7.388, 12.848], [3.97, 4.39, 12.887], [0.877, 4.402, 12.913], [5.724, 9.731, 14.451], [5.299, 5.994, 14.569], [2.199, 6.035, 14.571], [2.235, 2.748, 14.568], [5.29, 2.77, 14.583], [2.157, 9.696, 14.705], [3.861, 0.795, 15.641], [3.862, 7.959, 15.639], [0.733, 0.995, 15.78], [0.706, 7.787, 15.776], [0.7, 4.376, 15.863], [3.749, 4.396, 15.848], [2.322, 2.553, 17.224], [2.254, 9.733, 17.176], [2.304, 6.212, 17.215], [5.289, 2.577, 17.226], [5.389, 9.735, 17.085], [5.299, 6.176, 17.232], [3.802, 4.369, 18.566], [3.824, 0.766, 18.552], [3.826, 8.028, 18.509], [0.733, 4.358, 18.561], [0.729, 0.803, 18.59], [0.724, 7.998, 18.556], [2.287, 2.513, 19.926], [2.271, 9.741, 19.963], [2.281, 6.231, 19.833], [5.335, 2.522, 19.936], [5.351, 9.738, 19.949], [5.34, 6.221, 19.886]]}, "structure_relaxed_in_r2scan": {"lattice_angstrom": [[6.153, 0.0, 0.0], [0.0, 10.658, 0.0], [-2.341, -3.876, 35.61]], "species": ["Au", "Au", "Au", "Au", "Au", "Au", "Cu", "Cu", "Cu", "Cu", "Cu", "Cu", "Au", "Au", "Au", "Au", "Au", "Au", "Si", "Cu", "Si", "Si", "Si", "Si", "Si", "Si", "C", "C", "C", "C", "C", "C", "C", "C", "Si", "Si", "Si", "Si", "Si", "Si", "Si", "Si", "C", "C", "C", "C", "C", "C", "C", "C", "Si", "Si", "Si", "Si", "Si", "Si", "Si", "Si", "C", "C", "C", "C", "C", "C", "C", "C", "Si", "Si", "Si", "Si", "Si", "Si", "Si", "Si", "C", "C", "C", "C", "C", "C", "C", "C", "Si", "Si", "Si", "Si", "Si", "Si", "Si", "Si", "C", "C", "C", "C", "C", "C", "C", "C", "Si", "Si", "Si", "Si", "Si", "Si", "Si", "Si", "C", "C", "C", "C", "C", "C", "C", "C", "Si", "Si", "Si", "Si", "Si", "Si", "Si", "Si", "C", "C", "C", "C", "C", "C", "C", "C", "Si", "Si", "Si", "Si", "Si", "Si", "Si", "Si", "C", "C", "C", "C", "C", "C", "C", "C", "Si", "Si", "Si", "Si", "Si", "Si", "Si", "Si", "Si", "Au", "Au", "Au", "Au", "Au", "Au", "Au", "Cu", "Cu", "Cu", "Cu", "Cu", "Cu", "Au", "Au", "Au", "Au", "Au", "Au", "Cu", "Cu", "Cu", "Cu", "Cu", "Cu", "Au", "Au", "Au", "Au", "Au", "Au", "Cu", "Cu", "Cu", "Cu", "Cu", "Cu"], "cartesian_positions_angstrom": [[0.001, 8.254, -14.338], [3.064, 8.248, -14.343], [-0.01, 1.283, -14.231], [3.065, 1.267, -14.223], [3.028, 4.672, -14.14], [0.034, 4.649, -14.143], [4.612, 10.054, -13.207], [1.53, 10.014, -13.126], [4.615, 6.558, -13.056], [1.526, 6.598, -12.939], [4.6, 2.98, -12.735], [1.543, 2.87, -12.716], [6.056, 8.439, -11.544], [3.165, 8.431, -11.552], [6.129, 0.726, -11.441], [3.084, 0.718, -11.432], [3.17, 5.127, -11.342], [6.048, 5.14, -11.343], [4.608, 9.865, -9.963], [1.545, 9.557, -9.824], [2.691, 7.003, -9.71], [4.62, 3.956, -9.702], [0.387, 7.009, -9.709], [1.531, 4.294, -9.706], [0.164, 2.153, -9.624], [2.911, 2.158, -9.625], [4.616, 9.793, -8.021], [3.082, 7.094, -7.878], [6.149, 7.094, -7.877], [4.615, 4.418, -7.867], [1.539, 9.757, -7.865], [1.538, 4.451, -7.831], [0.014, 1.788, -7.806], [3.063, 1.789, -7.808], [4.615, 8.012, -7.319], [3.054, 10.636, -7.301], [0.024, 10.636, -7.301], [1.539, 8.021, -7.238], [6.142, 5.334, -7.231], [3.088, 5.334, -7.232], [4.615, 2.655, -7.175], [1.538, 2.673, -7.149], [-0.009, 0.0, -5.372], [3.086, 0.001, -5.373], [1.539, 2.674, -5.295], [-0.005, 5.332, -5.344], [4.615, 2.669, -5.311], [3.082, 5.332, -5.344], [1.538, 7.989, -5.344], [4.615, 8.009, -5.393], [4.615, 9.775, -4.732], [1.539, 9.773, -4.736], [6.15, 1.764, -4.709], [4.615, 4.445, -4.706], [3.08, 1.764, -4.709], [1.538, 4.452, -4.705], [6.149, 7.116, -4.728], [3.081, 7.116, -4.728], [4.615, 9.77, -2.831], [1.538, 9.77, -2.831], [6.153, 1.776, -2.831], [4.615, 4.441, -2.831], [3.077, 1.776, -2.831], [1.538, 4.441, -2.831], [6.153, 7.105, -2.831], [3.077, 7.105, -2.831], [3.077, 8.882, -2.204], [6.153, 8.882, -2.204], [4.615, 0.888, -2.204], [3.077, 3.553, -2.204], [1.538, 0.888, -2.204], [6.153, 3.553, -2.204], [4.615, 6.217, -2.204], [1.538, 6.217, -2.204], [3.077, 8.882, -0.317], [6.153, 8.882, -0.317], [4.615, 0.888, -0.317], [3.077, 3.553, -0.317], [1.538, 0.888, -0.317], [6.153, 3.553, -0.317], [4.615, 6.217, -0.317], [1.538, 6.217, -0.317], [0.0, 0.0, 0.314], [3.077, 0.0, 0.314], [1.538, 2.664, 0.314], [0.0, 5.329, 0.314], [4.615, 2.664, 0.314], [3.077, 5.329, 0.314], [1.538, 7.993, 0.314], [4.615, 7.993, 0.314], [0.0, 0.0, 2.206], [3.077, 0.0, 2.206], [1.538, 2.664, 2.206], [0.0, 5.329, 2.206], [4.615, 2.664, 2.206], [3.077, 5.329, 2.206], [1.538, 7.993, 2.206], [4.615, 7.993, 2.206], [3.077, 8.882, 2.831], [6.153, 8.882, 2.831], [4.615, 0.888, 2.831], [3.077, 3.553, 2.831], [1.538, 0.888, 2.831], [6.153, 3.553, 2.831], [4.615, 6.217, 2.831], [1.538, 6.217, 2.831], [3.078, 8.878, 4.714], [6.154, 8.878, 4.713], [4.62, 0.89, 4.72], [3.077, 3.556, 4.724], [1.544, 0.89, 4.72], [6.153, 3.554, 4.724], [4.62, 6.213, 4.718], [1.543, 6.213, 4.719], [4.616, 9.768, 5.336], [1.538, 9.768, 5.336], [6.16, 1.78, 5.351], [4.615, 4.442, 5.359], [3.083, 1.783, 5.351], [1.536, 4.442, 5.359], [6.159, 7.101, 5.343], [3.084, 7.1, 5.343], [4.613, 9.766, 7.216], [1.535, 9.767, 7.218], [3.094, 7.096, 7.229], [0.014, 7.098, 7.228], [3.094, 1.786, 7.242], [0.017, 1.78, 7.242], [1.53, 4.44, 7.257], [4.612, 4.441, 7.258], [3.075, 10.661, 7.837], [6.145, 10.656, 7.848], [1.558, 7.986, 7.842], [4.636, 7.992, 7.849], [4.64, 2.666, 7.891], [1.556, 2.666, 7.892], [3.066, 5.325, 7.889], [6.144, 5.333, 7.898], [3.066, 0.005, 9.719], [6.13, 10.649, 9.737], [1.583, 7.984, 9.726], [4.658, 7.992, 9.742], [4.668, 2.662, 9.804], [1.577, 2.664, 9.803], [3.044, 5.322, 9.797], [6.124, 5.34, 9.815], [1.527, 9.762, 10.305], [4.591, 9.762, 10.376], [3.125, 1.762, 10.404], [3.122, 7.109, 10.379], [0.057, 1.74, 10.431], [0.05, 7.131, 10.409], [4.58, 4.438, 10.464], [1.497, 4.436, 10.478], [1.192, 9.718, 12.61], [3.809, 9.702, 12.666], [3.61, 1.675, 12.758], [3.575, 7.08, 12.741], [0.494, 1.471, 12.817], [0.451, 7.328, 12.803], [4.034, 4.386, 12.852], [0.945, 4.395, 12.867], [5.718, 9.76, 14.365], [5.251, 6.018, 14.566], [2.165, 6.076, 14.579], [2.201, 2.732, 14.568], [5.261, 2.768, 14.574], [2.131, 9.727, 14.695], [3.837, 0.806, 15.656], [3.831, 7.989, 15.66], [0.674, 0.999, 15.788], [0.64, 7.815, 15.77], [0.682, 4.389, 15.853], [3.716, 4.402, 15.841], [2.312, 2.548, 17.221], [2.225, 9.756, 17.174], [2.297, 6.246, 17.202], [5.25, 2.602, 17.234], [5.374, 9.743, 17.068], [5.258, 6.184, 17.231], [3.758, 4.395, 18.576], [3.807, 0.771, 18.585], [3.811, 8.056, 18.546], [0.734, 4.379, 18.56], [0.708, 0.824, 18.607], [0.702, 8.013, 18.567], [2.273, 2.525, 19.945], [2.244, 9.763, 19.998], [2.256, 6.252, 19.859], [5.322, 2.553, 19.956], [5.353, 9.758, 19.983], [5.332, 6.229, 19.888]]}}], "notes_on_the_results": {"notes": ["the search could add or remove atoms at the chemical potentials given, as if from a reservoir, and the interface energy includes what that gained; had the two crystals been their only source, with pure elements left over, the same cells would give 2.05 J/m², or less if those elements reacted in turn"]}, "run_times": ["structure search with the learned potential PET-MAD, 3 runs (187 to 192 atoms): 549 to 695 s each on 16 vCPUs (Intel Xeon).", "r²SCAN relaxation in our DFT code, 3 runs (187 to 192 atoms): 229 to 412 s each on 16 vCPUs (AMD EPYC, Intel Xeon).", "r²SCAN single point in our DFT code (187 atoms): 1,331 s on 16 vCPUs (AMD EPYC).", "r²SCAN single point in our DFT code, 2 runs (187 to 192 atoms): 343 to 746 s each on 16 vCPUs (AMD EPYC, Intel Xeon)."]}